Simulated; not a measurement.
{"material": "amorphous SiO₂/largely crystalline HfO₂ with an oxide layer of 75% Sm and 25% Al", "family": "dipole layers between amorphous silica and largely crystalline hafnia", "design": {"dopant": "Sm", "codopant": "Al", "share": 25}, "added_cations_1e14_per_cm2": {"Al": 1.81, "Sm": 5.44}, "method": "Learned potentials made this structure. NEP89 quenched the two films, and PET-MAD relaxed them, and then, with every mass set to 25 u, melted the middle of the stack at 5000 K, held it at 3200 K for 4.5 ps, cooled it to 1400 K in 9 ps and then to 100 K, and relaxed it. r²SCAN in our DFT code at 500 eV (PAW, Γ point, dipole correction) then relaxed it for up to 12 steps, towards 0.12 eV/Å. Atoms tagged 0 stayed where the potentials put them, and those tagged 2 moved as one body. The undoped stacks' and crystalline oxides' values were calculated beforehand in our DFT code, with the same PAW files. A threshold shift is the vacuum step of a blank, which is the same stack with a layer of HfO₂, less this stack's. The learned potential is poor for open 4f shells, so it melted Y in place of Sm, and only the DFT relaxation tells the two apart. There Sm is trivalent, with its 4f electrons held in the core, so their levels are left out of the gap.", "check_against_measurements": "This method missed its check: for six elements, differences between mean shifts were 0.32 V off, where 0.25 was allowed and predicting no change gives 0.44. That supports a large change's direction, and not its size. The other quantities are unchecked. Measured with Al alone, in other stacks: +40 mV for each 10¹⁴/cm² (Suarez-Segovia et al., IEEE Electron Device Letters), and +0.12 V for 0.56 nm of its oxide (Zheng et al., IEEE Transactions on Electron Devices, 2022). No measured shift was compared for Sm.", "limits": "There is no silicon channel, gate metal or fixed charge, and the layer was put at the interface by hand. The potentials have no explicit long-range electrostatics. PET-MAD's energies favour large dipoles more than r²SCAN's do, so it probably exaggerates differences between layers. The slab's free faces can set its gap. The melt's height is fixed by an assumed volume for each oxide, which the added thickness mostly repeats.", "note": "This is one small glass. Its step scatters from glass to glass by 0.6 to 1.2 V, depending on the layer, so only the mean of many is a prediction. A state's shares are as our DFT code divides it among the atoms, and another division would give other shares.", "caution": "Some of these results are doubtful; see the notes after them.", "zero_of_the_shifts": "The blank only adds HfO₂ to HfO₂, which should shift nothing, yet its vacuum step lies 0.26 ± 0.05 V from that of the stack with no layer, for an unknown cause. So the zero of these shifts is unsure by about that much, and those from the blank were mostly more negative than the measured ones.", "threshold_shift_of_all_cells_V": {"mean": -0.41, "standard_error": 0.08, "cells": 128, "mean_from_the_stack_with_no_layer": -0.145}, "r2SCAN": {"vacuum_step_hafnia_less_silica_eV": -0.176, "slab_gap_eV": 3.537, "highest_filled_state_shares": {"Si": 0.0, "O": 0.95, "Hf": 0.03, "Sm": 0.01, "Al": 0.02}, "lowest_empty_state_shares": {"Si": 0.39, "O": 0.59, "Hf": 0.0, "Sm": 0.02, "Al": 0.0}, "threshold_shift_V": -1.906, "largest_force_left_eV_per_angstrom": 0.227, "dopants": {"Al": {"effective_coordination_number": 3.96, "oxygen_bond_angstrom": 1.755, "share_of_its_oxygens_on_Si": 0.5, "share_of_its_oxygens_on_Hf": 0.5}, "Sm": {"effective_coordination_number": 5.46, "oxygen_bond_angstrom": 2.36, "share_of_its_oxygens_on_Si": 0.43, "share_of_its_oxygens_on_Hf": 0.57}}, "Si_O_Si_bridges": 40, "oxygens_on_one_Si": 16, "O_O_bonds": 0}, "structure_from_the_learned_potentials": {"cell_angstrom": [10.5, 10.5, 29.0], "elements": "Si Si Si O O Si O Si O O O O O Si O Si O Si O O O Si O O Si O O O O O Si Si Si O Si Si O Si O O O O Si O Si O O O O O Si Si O O O Si Si O O O Si O O Si O O O O O O O O Hf O O O Hf O O O O O O O O O O O Hf Hf O O O O Hf O Hf Hf Hf Hf Hf O O O O Hf O Hf O Hf Hf O O O O Hf O O Hf O Hf Hf Hf O O Hf Hf O Hf Hf O O O O Hf O O O O O O O O O O Sm O O Sm O Sm Al O O O Sm O Sm O Sm O O Al O", "tags": "10000010011110101010001000001111110011000001101000111111111011110110100012221221221222211111122111212121121212221121112221122111221221211122122111111111111111111111", "positions_angstrom": [[4.527, 7.796, 11.38], [4.351, 6.326, 8.785], [2.448, 8.462, 7.936], [2.838, 4.144, 6.096], [7.627, 9.33, 5.238], [5.653, 1.527, 7.686], [5.197, 0.697, 8.98], [7.677, 0.293, 5.933], [6.146, 0.677, 6.366], [1.914, 4.713, 10.473], [8.592, 7.184, 12.334], [4.115, 6.519, 10.388], [7.521, 8.821, 14.068], [7.079, 5.138, 6.039], [8.695, 0.966, 9.709], [1.261, 4.443, 6.346], [3.045, 0.974, 10.415], [0.442, 7.311, 6.287], [4.398, 9.202, 10.604], [1.574, 8.473, 6.553], [0.241, 3.421, 5.545], [9.214, 2.897, 5.861], [4.112, 2.557, 12.29], [8.537, 1.519, 5.202], [8.112, 7.9, 5.869], [5.745, 7.101, 8.627], [7.882, 7.853, 7.489], [10.353, 6.924, 7.738], [0.109, 2.759, 10.011], [10.46, 0.301, 11.292], [0.014, 7.687, 9.207], [9.155, 10.156, 10.546], [8.906, 6.224, 11.087], [10.392, 6.584, 10.427], [7.291, 6.694, 8.479], [4.309, 4.074, 6.775], [4.912, 3.08, 14.875], [7.495, 8.382, 12.531], [3.362, 9.729, 8.284], [4.557, 2.524, 7.087], [8.149, 4.062, 5.477], [8.451, 0.153, 7.351], [8.473, 1.536, 8.219], [9.542, 8.925, 9.564], [3.969, 10.403, 9.626], [7.405, 5.312, 7.63], [1.499, 8.295, 9.245], [3.285, 7.091, 7.851], [7.002, 2.208, 8.289], [9.685, 7.836, 5.434], [4.84, 3.59, 13.348], [0.012, 1.93, 11.52], [7.9, 6.666, 9.918], [8.326, 6.036, 19.114], [6.406, 3.818, 12.89], [2.291, 10.485, 14.409], [3.672, 0.746, 18.878], [9.238, 2.321, 12.395], [3.222, 0.808, 15.471], [4.376, 4.826, 8.209], [2.921, 1.528, 11.959], [6.015, 7.823, 12.055], [7.323, 1.819, 14.942], [0.966, 3.985, 9.501], [0.984, 4.418, 7.966], [1.481, 2.306, 12.111], [3.886, 4.954, 13.31], [9.368, 2.627, 7.459], [2.637, 0.847, 20.178], [7.318, 6.586, 5.304], [1.026, 5.926, 5.708], [5.529, 4.662, 5.849], [1.259, 9.704, 19.668], [3.973, 6.318, 21.975], [6.46, 1.072, 23.734], [3.973, 9.818, 21.977], [6.402, 2.756, 19.38], [6.502, 6.319, 21.778], [1.255, 6.314, 21.799], [0.353, 6.117, 18.057], [6.459, 4.57, 23.732], [3.661, 1.064, 23.795], [8.374, 3.095, 19.245], [8.9, 8.066, 23.798], [1.215, 4.565, 23.755], [6.46, 8.075, 23.728], [9.229, 2.811, 21.983], [8.69, 4.56, 14.116], [9.541, 7.841, 18.095], [6.447, 6.518, 19.522], [9.772, 1.329, 16.694], [0.206, 4.564, 20.249], [4.899, 8.778, 15.804], [6.502, 9.825, 21.774], [2.512, 6.316, 23.378], [6.123, 2.666, 17.442], [1.581, 6.208, 19.723], [10.038, 5.223, 15.346], [10.347, 1.063, 22.278], [6.867, 7.996, 15.986], [7.753, 9.816, 23.362], [2.635, 7.859, 19.264], [1.256, 9.816, 21.797], [0.171, 1.106, 20.188], [0.857, 3.866, 15.37], [2.511, 2.814, 23.378], [5.573, 7.172, 17.784], [10.344, 4.563, 22.28], [6.101, 6.274, 15.109], [7.753, 6.316, 23.365], [2.512, 9.816, 23.379], [9.229, 9.814, 21.981], [0.15, 7.928, 20.115], [5.084, 1.202, 20.025], [6.504, 2.814, 21.775], [9.404, 1.288, 18.614], [2.579, 10.09, 18.109], [0.791, 0.591, 14.613], [7.752, 2.813, 23.364], [3.66, 8.066, 23.794], [5.091, 4.568, 22.259], [1.832, 2.845, 19.759], [9.524, 4.558, 18.571], [1.257, 2.81, 21.796], [3.975, 2.817, 21.979], [3.873, 8.336, 17.637], [6.415, 9.79, 19.615], [3.429, 7.533, 12.525], [5.09, 8.069, 22.256], [5.092, 1.068, 22.258], [4.933, 10.24, 18.166], [1.216, 8.067, 23.755], [8.899, 4.563, 23.796], [0.478, 2.887, 18.28], [10.345, 8.066, 22.28], [0.19, 8.382, 16.528], [7.583, 0.837, 19.35], [5.298, 8.114, 20.2], [1.216, 1.067, 23.755], [8.902, 1.062, 23.797], [2.733, 4.606, 19.669], [9.23, 6.315, 21.986], [3.659, 4.567, 23.793], [8.833, 4.345, 16.716], [8.015, 9.633, 11.58], [5.535, 0.983, 16.008], [10.078, 9.831, 18.552], [2.929, 0.249, 12.913], [2.134, 5.752, 12.417], [8.834, 4.685, 11.363], [8.833, 0.333, 15.076], [8.169, 3.715, 12.671], [5.734, 4.629, 19.907], [2.83, 7.13, 16.414], [3.189, 2.144, 18.158], [1.411, 2.038, 16.305], [8.523, 7.04, 16.505], [4.184, 7.049, 14.627], [7.68, 8.437, 19.013], [6.912, 3.953, 15.553], [0.968, 6.466, 14.309], [7.324, 9.951, 16.434], [1.394, 7.765, 15.508], [2.318, 8.886, 14.565]]}, "structure_after_r2SCAN": {"cell_angstrom": [10.5, 10.5, 29.0], "elements": "Si Si Si O O Si O Si O O O O O Si O Si O Si O O O Si O O Si O O O O O Si Si Si O Si Si O Si O O O O Si O Si O O O O O Si Si O O O Si Si O O O Si O O Si O O O O O O O O Hf O O O Hf O O O O O O O O O O O Hf Hf O O O O Hf O Hf Hf Hf Hf Hf O O O O Hf O Hf O Hf Hf O O O O Hf O O Hf O Hf Hf Hf O O Hf Hf O Hf Hf O O O O Hf O O O O O O O O O O Sm O O Sm O Sm Al O O O Sm O Sm O Sm O O Al O", "tags": "10000010011110101010001000001111110011000001101000111111111011110110100012221221221222211111122111212121121212221121112221122111221221211122122111111111111111111111", "positions_angstrom": [[4.548, 7.684, 11.413], [4.351, 6.326, 8.785], [2.448, 8.462, 7.936], [2.838, 4.144, 6.096], [7.627, 9.33, 5.238], [5.653, 1.527, 7.686], [5.3, 0.58, 8.928], [7.677, 0.293, 5.933], [6.146, 0.677, 6.366], [1.904, 4.732, 10.545], [8.629, 7.107, 12.298], [4.208, 6.431, 10.388], [7.722, 8.764, 14.07], [7.079, 5.138, 6.039], [8.729, 0.981, 9.713], [1.261, 4.443, 6.346], [3.267, 0.953, 10.404], [0.442, 7.311, 6.287], [4.458, 9.077, 10.573], [1.574, 8.473, 6.553], [0.241, 3.421, 5.545], [9.214, 2.897, 5.861], [4.316, 2.606, 12.313], [8.537, 1.519, 5.202], [8.112, 7.9, 5.869], [5.745, 7.101, 8.627], [7.882, 7.853, 7.489], [10.353, 6.924, 7.738], [0.35, 2.622, 9.948], [10.568, 0.226, 11.228], [0.023, 7.712, 9.188], [9.202, 10.153, 10.52], [8.97, 6.186, 11.027], [10.402, 6.62, 10.37], [7.291, 6.694, 8.479], [4.309, 4.074, 6.775], [5.373, 2.897, 14.876], [7.582, 8.339, 12.534], [3.362, 9.729, 8.284], [4.557, 2.524, 7.087], [8.149, 4.062, 5.477], [8.451, 0.153, 7.351], [8.473, 1.536, 8.219], [9.535, 8.95, 9.487], [4.079, 10.304, 9.614], [7.405, 5.312, 7.63], [1.499, 8.331, 9.231], [3.285, 7.091, 7.851], [7.002, 2.208, 8.289], [9.685, 7.836, 5.434], [5.228, 3.493, 13.388], [0.264, 1.841, 11.464], [7.887, 6.616, 9.918], [8.951, 6.019, 18.934], [6.75, 3.664, 12.835], [2.77, 10.471, 14.39], [4.372, 0.77, 18.892], [9.56, 2.315, 12.377], [3.676, 0.837, 15.416], [4.376, 4.826, 8.209], [3.209, 1.494, 11.941], [6.04, 7.807, 12.17], [7.876, 1.671, 14.98], [1.042, 3.984, 9.514], [0.984, 4.418, 7.966], [1.735, 2.199, 12.078], [4.364, 4.888, 13.486], [9.368, 2.627, 7.459], [3.354, 0.86, 20.19], [7.318, 6.586, 5.304], [1.026, 5.926, 5.708], [5.529, 4.662, 5.849], [1.954, 9.74, 19.663], [4.694, 6.354, 21.949], [7.181, 1.108, 23.708], [4.694, 9.854, 21.95], [7.116, 2.767, 19.406], [7.224, 6.355, 21.751], [1.976, 6.35, 21.772], [1.001, 6.228, 18.012], [7.18, 4.606, 23.705], [4.382, 1.1, 23.768], [9.074, 3.149, 19.189], [9.621, 8.102, 23.771], [1.936, 4.601, 23.728], [7.181, 8.111, 23.701], [9.951, 2.847, 21.956], [9.03, 4.638, 13.991], [10.158, 7.904, 18.079], [7.141, 6.53, 19.545], [10.39, 1.366, 16.678], [0.868, 4.613, 20.196], [5.485, 8.812, 15.868], [7.223, 9.861, 21.747], [3.233, 6.352, 23.351], [6.758, 2.628, 17.491], [2.232, 6.246, 19.697], [10.363, 5.354, 15.195], [11.068, 1.099, 22.251], [7.402, 7.833, 16.026], [8.474, 9.852, 23.336], [3.305, 7.909, 19.337], [1.978, 9.852, 21.77], [0.914, 1.201, 20.144], [1.361, 4.032, 14.67], [3.233, 2.85, 23.351], [6.252, 7.169, 17.791], [11.066, 4.599, 22.254], [6.582, 6.176, 15.166], [8.474, 6.352, 23.338], [3.233, 9.852, 23.352], [9.95, 9.85, 21.954], [0.814, 7.95, 20.077], [5.799, 1.216, 20.024], [7.226, 2.85, 21.748], [10.104, 1.334, 18.612], [3.272, 10.104, 18.11], [1.275, 0.584, 14.516], [8.474, 2.849, 23.337], [4.381, 8.102, 23.768], [5.812, 4.604, 22.232], [2.54, 2.862, 19.71], [10.24, 4.589, 18.489], [1.978, 2.846, 21.769], [4.696, 2.853, 21.952], [4.512, 8.347, 17.7], [7.133, 9.81, 19.607], [3.497, 7.33, 12.554], [5.811, 8.105, 22.23], [5.813, 1.104, 22.231], [5.609, 10.235, 18.204], [1.937, 8.103, 23.728], [9.62, 4.599, 23.769], [1.195, 2.958, 18.197], [11.067, 8.102, 22.253], [0.628, 8.643, 16.478], [8.301, 0.866, 19.367], [5.979, 8.152, 20.165], [1.937, 1.103, 23.728], [9.623, 1.098, 23.77], [3.393, 4.652, 19.617], [9.951, 6.351, 21.959], [4.38, 4.603, 23.766], [9.625, 4.211, 16.616], [8.085, 9.587, 11.564], [6.052, 0.81, 15.999], [10.729, 9.873, 18.623], [3.354, 0.205, 12.868], [2.298, 5.234, 12.824], [9.005, 4.631, 11.236], [9.47, 0.133, 15.118], [8.486, 3.681, 12.612], [6.434, 4.646, 19.915], [3.34, 7.226, 16.509], [3.912, 2.166, 18.167], [1.923, 2.27, 16.062], [9.202, 6.925, 16.327], [4.642, 7.093, 14.552], [8.393, 8.397, 19.131], [7.391, 3.853, 15.618], [1.314, 6.642, 14.46], [8.026, 9.71, 16.607], [1.878, 7.858, 15.625], [2.857, 8.898, 14.628]]}, "notes_on_the_results": {"known_limit": "Where our DFT code holds a lanthanide's 4f shell in the core, it uses pslibrary's PAW files with an added f projector. That projector was set by agreement with VASP, so a repeat in VASP isn't wholly independent. "}, "run_times": ["melt and quench of 2 cells with the learned potential PET-MAD, 64 runs (164 atoms): 2,030 to 4,439 s each on 4 vCPUs (AMD EPYC, Intel Xeon).", "r²SCAN relaxation in our DFT code, 128 runs (164 atoms): 111 to 1,265 s each on 16 vCPUs (AMD EPYC, Intel Xeon).", "HSE06 single point in our DFT code, 4 runs (164 atoms): 467 to 897 s each on 16 vCPUs (AMD EPYC, Intel Xeon)."]}